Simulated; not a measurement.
{"formula": "La2MgWO6", "space_group": "P-1", "property": "orbital make-up of the electronic states", "method": {"name": "r²SCAN+U (U = 3 eV on W), with Löwdin's projections of the states", "program": "our DFT code", "known_error": "In our tests on eleven compounds of Cr to Ni, VASP's U, which acts on other orbitals than our DFT code's, gave the d states 1 to 9 points more of the valence edge, in one made the lowest empty state another band's, and moved the d states' centre up by up to 0.4 eV and the anion's p down by up to 0.6 in the five where those were compared, while another choice of orbitals often changes a share by 10 to 60% of itself."}, "notes": ["Our DFT code projects the states on free atoms' orbitals, made orthogonal by Löwdin's method, and our own script averages over energy, so counts and shares are approximate.", "A shell's centre is the mean energy of the middle 80% of its filled states, over all its element's atoms, and its marks are the means around their 10% and 90% points. Its count includes its share of the bonds, so a formally empty shell has one too.", "What a shell has below the lowest energy that is counted, as in the 2s bands of N, O and F, is left out, so its count can be short.", "Energies are from the valence-band top, and states are counted down to −12 eV. A shell may have gaps between its marks, so its centre is a mean and needn't be a level. Weight in a distant band can pull a mark far out, and the centre too.", "The U lowers the filled states of the shell that it acts on and raises the empty ones, so these figures depend on its size.", "The shares of the highest filled and the lowest empty state are means over any states that are degenerate with them. Those within 0.3 eV can differ, since a flatter band nearby can outweigh that state.", "The rest of the states lies in shells that aren't named, such as most elements' outer s, or in no orbital, as between the atoms. Most metals' empty p shells aren't projected on, so their neighbours' counts and shares take in part of that weight.", "The d shell of La is wide enough to take in part of the neighbours' states, so its weight in the filled states can be too high.", "The f shell of La is empty in the free atom, so its count is mixed in from other states, and its weight in the filled states depends much on the projection.", "r²SCAN puts the empty f levels of La too low, so their share of the lowest empty states can be too high.", "These states are calculated without spin–orbit coupling, which would split W 5d.", "The remaining notes are on the crystal's structure and ground state.", "The gap in r²SCAN+U may be too narrow, but a U on Mo or W can also open a gap in a crystal that is really a metal.", "The magnetic orders were compared without spin–orbit coupling, which is strong on W, and can change which is lowest.", "r²SCAN+U can choose the wrong magnetic order, or give one to a crystal that really has none."], "caution": "The crystal's structure or ground state is in some doubt; see the notes after the results.", "values": {"filled_shells": {"La 5d": {"electrons_per_atom": 1.2, "centre_eV": -4.63, "lower_mark_eV": -6.3, "upper_mark_eV": -2.6}, "La 4f": {"electrons_per_atom": 0.2, "centre_eV": -3.66, "lower_mark_eV": -5.6, "upper_mark_eV": -1.3}, "W 5d": {"electrons_per_atom": 3.5, "centre_eV": -4.04, "lower_mark_eV": -6.5, "upper_mark_eV": -0.1}, "O 2p": {"electrons_per_atom": 5.0, "centre_eV": -4.17, "lower_mark_eV": -6.1, "upper_mark_eV": -2.7}}, "shares_within_0.3_eV_of_the_valence_band_top_percent": {"W 5d": 54, "O 2p": 36, "La 5d": 5, "La 4f": 2, "the rest": 3}, "shares_within_0.3_eV_of_the_conduction_band_bottom_percent": {"W 5d": 64, "O 2p": 18, "La 4f": 9, "La 5d": 7, "the rest": 3}, "shares_of_the_highest_filled_state_percent": {"W 5d": 53, "O 2p": 38, "La 5d": 4, "La 4f": 3, "the rest": 2}, "shares_of_the_lowest_empty_state_percent": {"W 5d": 66, "O 2p": 15, "La 5d": 9, "La 4f": 7, "the rest": 3}}, "structure": {"cell": {"a": 5.553, "b": 5.602, "c": 5.624, "alpha": 61.64, "beta": 61.52, "gamma": 60.45}, "sites": [["La", "2i", 0.2486, 0.2612, 0.237], ["Mg", "1a", 0, 0, 0], ["W", "1h", 0.5, 0.5, 0.5], ["O", "2i", 0.19, 0.3081, 0.8019], ["O", "2i", 0.2507, 0.8393, 0.6523], ["O", "2i", 0.3184, 0.7055, 0.1858]], "relaxed_in": "r²SCAN+U (U = 3 eV on W)", "starting_structure": "a calculated one from the Alexandria database"}, "ground_state": {"method": "r²SCAN+U", "program": "our DFT code", "energy_above_hull_meV_per_atom": 40, "magnetic_order": "antiferromagnetic"}, "notes_on_the_results": {"notes": ["The remaining notes are on the crystal's structure and ground state.", "The lowest calculated mixture of competing phases rests on the fitted energy of W, with which that metal's compounds are usually off by 0.1 eV for each of its atoms, and seldom by over 0.3. Alloys and other metal-rich compounds of W are left out in r²SCAN+U, and one of them might lower the mixture.", "The electrons with a U may settle in several states, and this is the lowest that a search found in this cell."]}, "run_times": {"this_property": ["Our DFT code, r²SCAN+U single point with density of states (20 atoms, 75 k-points, 700-point k-mesh for the density of states, spin-polarised): 2.6 min on 16 vCPUs (AMD EPYC)."]}}